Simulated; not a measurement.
{"formula": "Pb5Te4Se", "space_group": "I4/mmm", "property": "effective masses", "method": {"name": "r²SCAN+rVV10 without spin–orbit coupling or phonons, as the bare bands' conductivity masses, averaged over each edge's carriers at 300 K", "program": "Our DFT code and BoltzTraP2 26.3.1", "known_error": "In our tests on two lead chalcogenides, of whose gaps spin–orbit coupling takes much, masses without it were about four times the measured ones or more."}, "notes": ["A carrier's mass is the harmonic mean over directions.", "The distance to the next band is the least at one k-point, among the states within 0.1 eV of the edge.", "Coordinates of k are in the reciprocal axes of the conventional cell.", "The remaining notes are on the crystal's structure and ground state.", "Without spin–orbit coupling, the gap in r²SCAN+rVV10 of a compound of Pb, Bi or Po can be far wider than the real one, as it is in PbTe and Bi₂Te₃.", "With spin–orbit coupling a gap in r²SCAN+rVV10 is usually too narrow, so it needn't be nearer the real one than the gap without."], "caution": "Some of these results are doubtful; see the notes after them.", "structure": {"cell": {"a": 4.547, "c": 32.092}, "sites": [["Pb", "2a", 0, 0, 0], ["Pb", "4e", 0, 0, 0.2013], ["Pb", "4e", 0, 0, 0.4045], ["Te", "4e", 0, 0, 0.0998], ["Te", "4e", 0, 0, 0.3019], ["Se", "2b", 0, 0, 0.5]], "relaxed_in": "r²SCAN+rVV10", "starting_structure": "a calculated one from the Materials Project"}, "values": {"electron_mass_mₑ": 0.26, "electron_masses_by_direction_mₑ": {"in the ab plane": 0.23, "along c": 0.34}, "electron_density_of_states_mass_mₑ": 0.63, "effective_density_of_conduction_states_at_300_K_per_cm3": 1.3e+19, "conduction_bottom_at": "zone-boundary point k = (0.5, 0, 0.5)", "distance_to_the_next_conduction_band_eV": 0.37, "hole_mass_mₑ": 0.16, "hole_masses_by_direction_mₑ": {"in the ab plane": 0.13, "along c": 0.27}, "hole_density_of_states_mass_mₑ": 0.52, "effective_density_of_valence_states_at_300_K_per_cm3": 9.5e+18, "valence_top_at": "zone-boundary point k = (0.5, 0, 0.5)", "distance_to_the_next_valence_band_eV": 0.05}, "ground_state": {"method": "r²SCAN+rVV10", "program": "our DFT code", "energy_above_hull_meV_per_atom": 15, "magnetic_order": "none"}, "repeats": [{"of": "a calculation of effective masses", "report": ["Carrier masses, on the structure that our DFT code relaxed, by BoltzTraP2 on VASP's bands in r²SCAN+rVV10 without spin–orbit coupling, whose gap is 0.71 eV. They are averaged over the carriers in all of a band edge's valleys at 300 K, with one relaxation time. Below, k is in the reciprocal axes of the conventional cell.", "Electrons, whose edge lies at the zone-boundary point k = (0.5, 0, 0.5): 0.23 mₑ in the ab plane and 0.34 along c, with a harmonic mean of 0.26. Their density-of-states mass, with all bands and valleys, is 0.63 mₑ. At the edge's own wavevector, the next band lies 0.55 eV higher. Among the states within 0.1 eV of the edge, that vertical distance falls to about 0.37 eV.", "Holes, whose edge lies at the zone-boundary point k = (0.5, 0, 0.5): 0.13 mₑ in the ab plane and 0.27 along c, with a harmonic mean of 0.16. Their density-of-states mass, with all bands and valleys, is 0.53 mₑ. At the edge's own wavevector, the next band lies 0.34 eV lower. Among the states within 0.1 eV of the edge, that vertical distance falls to about 0.06 eV.", "Each run chooses its own uniform k-mesh, which here has 243 points, so part of any difference from another run may be the mesh's."], "run_times": {"this_calculation": ["BoltzTraP2, band interpolation and Boltzmann transport (10 atoms, 5 bands, 629 irreducible k-points): 21 s on 4 vCPUs (AMD EPYC)."]}}], "notes_on_the_results": {"notes": ["Spin–orbit coupling, which is left out, takes much of HSE06's gap, so the real masses may be far from these, and even several times lighter.", "Spin–orbit coupling may invert these bands, which would make these masses false."]}, "run_times": {"this_property": ["Our DFT code, r²SCAN+rVV10 single point with band energies (10 atoms, 81 k-points, bands at 30 k-points): 29 s on 4 vCPUs (AMD EPYC).", "Our DFT code, r²SCAN+rVV10 single point with band energies, 5 runs (10 atoms, 81 k-points): from 19 s (bands at 140 k-points) to 59 s (bands at 320 k-points) on 16 vCPUs (Intel Xeon), summing to 3.1 min.", "BoltzTraP2, band interpolation and Boltzmann transport (10 atoms, 5 bands, 629 irreducible k-points): 20 s on 4 vCPUs (AMD EPYC).", "Together these used 53 vCPU-minutes."]}}